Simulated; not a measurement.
{"formula": "Rb2AgCuBr4Cl2", "space_group": "I4/mmm", "property": "relaxed structure and formation energy", "method": {"name": "r²SCAN+U+rVV10 (U = 3 eV on Cu)", "program": "dft", "known_error": "On oxides, oxysalts and halides of mono- and divalent Cu in our tests, each left out of the fit of its elements' energies, it missed measured formation enthalpies by 0.02 eV per atom on average. Its competing phases and elements may have used any of our builds. Put on one zero, their energies agreed within 0.13 meV per atom in nine of ten, but about one magnetic run in fifty ended in another state."}, "notes": ["A learned potential took the relaxation's first steps, and DFT finished it. No distortion of lower symmetry was looked for, except any that an order of spins or orbitals brings, so the crystal may be unstable against one.", "The hull is built from a list of measured and predicted phases of these elements, in the same method. Most of those were relaxed by a learned potential and then loosely by DFT, which in a few left the potential's cell as it was.", "The energies of the metals with a U, and of O₂, F₂ and Cl₂, each have a shift that is fitted to measured formation enthalpies.", "The states at the Fermi level are averaged over about 0.1 eV.", "Our list of phases has no other structure of this formula, so none was compared."], "caution": "Some of these results are doubtful; see the notes after them.", "values": {"formation_energy_eV_per_atom": -1.143, "energy_above_hull_meV_per_atom": 22, "band_gap_eV": 0.0, "states_at_fermi_level_per_eV_per_atom": 0.17, "unenhanced_sommerfeld_coefficient_mJ_per_K2_per_mol_of_atoms": 0.41, "density_g_per_cm3": 4.44, "volume_Å3_per_atom": 27.42, "magnetic_order": "none", "dimensions_of_bonding": 3, "is_polar": false, "nearest_neighbours_Å": {"Ag–Cl": 2.42, "Cu–Br": 2.43, "Rb–Br": 3.64}, "neighbours": {"Rb": "8 Br at 3.64 Å and 4 Cl at 3.67 Å [RbBr₈Cl₄ cuboctahedron]", "Ag": "2 Cl at 2.42 Å (180° apart) and 4 Br at 2.75 Å [AgCl₂Br₄ octahedron]", "Cu": "4 Br at 2.43 Å and 2 Cl at 2.69 Å [CuBr₄Cl₂ octahedron, uneven bonds]", "Br": "1 Cu at 2.43 Å, 1 Ag at 2.75 Å (Cu–Br–Ag 180°) and 4 Rb at 3.64 Å", "Cl": "1 Ag at 2.42 Å, 1 Cu at 2.69 Å (Ag–Cl–Cu 180°) and 4 Rb at 3.67 Å"}, "lowest_mixture_of_other_formulas": [{"formula": "RbAgBr3", "space_group": "C2/m", "share_of_atoms": 0.5, "formation_energy_eV_per_atom": -1.044, "structure_is_by_analogy": true}, {"formula": "RbCuCl3", "space_group": "I4/mcm", "share_of_atoms": 0.25, "formation_energy_eV_per_atom": -1.385, "structure_is_from": "the Materials Project"}, {"formula": "Rb2CuBr2Cl2", "space_group": "Cmce", "share_of_atoms": 0.175, "formation_energy_eV_per_atom": -1.506, "structure_is_from": "the Materials Project"}, {"formula": "CuBr2", "space_group": "C2/m", "share_of_atoms": 0.075, "formation_energy_eV_per_atom": -0.451, "structure_is_from": "the Materials Project"}], "energy_above_that_mixture_meV_per_atom": 22}, "structure": {"cell": {"a": 7.33, "c": 10.207}, "sites": [["Rb", "4d", 0, 0.5, 0.25], ["Ag", "2a", 0, 0, 0], ["Cu", "2b", 0, 0, 0.5], ["Br", "8h", 0.2655, 0.2655, 0], ["Cl", "4e", 0, 0, 0.2369]], "relaxed_in": "r²SCAN+U+rVV10 (U = 3 eV on Cu)", "before_relaxation": {"source": "a calculated one from the Open Quantum Materials Database", "space_group": "I4/mmm", "cell": {"a": 7.445, "c": 10.952}, "sites": [["Rb", "4d", 0, 0.5, 0.25], ["Ag", "2a", 0, 0, 0], ["Cu", "2b", 0, 0, 0.5], ["Br", "8h", 0.2728, 0.2728, 0], ["Cl", "4e", 0, 0, 0.2198]]}}, "notes_on_the_results": {"notes": ["Through its 4 Br and 2 Cl, Ag shares corners with 6 Cu. Through its 4 Br and 2 Cl, Cu shares corners with 6 Ag. That count leaves out Rb.", "The formation energy is relative to bcc Rb, fcc Ag, Cu's fitted energy, solid Br₂ and Cl₂'s fitted energy.", "No lower state came from starting with parallel or opposed spins.", "Occupations of the d shells' natural orbitals, out of 1 for each spin, with U = 3 eV on Cu: Cu, 1.00 × 3, 0.97, 0.85 in both spins.", "It has no gap, as the valence and conduction bands overlap, by at least 0.45 eV.", "The crystal comes out as a metal with its U, which suits insulators: a U favours moments, and an order of charges or orbitals that would open a gap can be missed."]}, "run_times": {"relaxation_and_ground_state": ["The learned potential PET-MAD, first guess at the structure, which DFT may not use (10 atoms): 12 s on 4 vCPUs (AMD EPYC).", "r²SCAN+U+rVV10 single point, 11 runs: from 7 s (10 atoms, 75 k-points, light settings) to 34 s (20 atoms, 32 k-points, spin-polarised, light settings) on 4 vCPUs (Intel Xeon), summing to 3.1 min.", "r²SCAN+U+rVV10 single point, 3 runs (20 atoms, 32 k-points, spin-polarised, light settings): 10 to 14 s each on 16 vCPUs (Intel Xeon), summing to 36 s.", "r²SCAN+U+rVV10 relaxation (10 atoms, 75 k-points, 6 steps): 22 s on 4 vCPUs (Intel Xeon).", "r²SCAN+U+rVV10 relaxation (10 atoms, 5×5×5 k-mesh, 6 steps): 13 s on 16 vCPUs (Intel Xeon).", "r²SCAN+U+rVV10 single point with band energies, 4 runs (10 atoms, 7×7×7 k-mesh): from 9 s (bands at 94 k-points) to 27 s (bands at 250 k-points) on 16 vCPUs (Intel Xeon), summing to 54 s.", "Together these used 42 vCPU-minutes."]}}